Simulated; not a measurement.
{"material": "amorphous SiO₂/largely crystalline HfO₂ with an oxide layer of Lu", "family": "dipole layers between amorphous silica and largely crystalline hafnia", "design": {"dopant": "Lu", "codopant": null, "share": 50}, "added_cations_1e14_per_cm2": {"Lu": 7.26}, "method": "Learned potentials made this structure. NEP89 quenched the two films, and PET-MAD relaxed them, and then, with every mass set to 25 u, melted the middle of the stack at 5000 K, held it at 3200 K for 4.5 ps, cooled it to 1400 K in 9 ps and then to 100 K, and relaxed it. r²SCAN at 500 eV (PAW, Γ point, dipole correction) then relaxed it for up to 12 steps, towards 0.12 eV/Å. Atoms tagged 0 stayed where the potentials put them, and those tagged 2 moved as one body. The undoped stacks' and crystalline oxides' values were calculated beforehand in the DFT code, with the same PAW files. A threshold shift is the vacuum step of a blank, which is the same stack with a layer of HfO₂, less this stack's.", "check_against_measurements": "This method missed its check: for six elements, differences between mean shifts were 0.32 V off, where 0.25 was allowed and predicting no change gives 0.44. That supports a large change's direction, and not its size. The other quantities are unchecked. No measured shift was compared for Lu.", "limits": "There is no silicon channel, gate metal or fixed charge, and the layer was put at the interface by hand. The potentials have no explicit long-range electrostatics. PET-MAD's energies favour large dipoles more than r²SCAN's do, so it probably exaggerates differences between layers. The slab's free faces can set its gap. The melt's height is fixed by an assumed volume for each oxide, which the added thickness mostly repeats.", "note": "This is one small glass. Its step scatters from glass to glass by 0.6 to 1.2 V, depending on the layer, so only the mean of many is a prediction. A state's shares are as the DFT code divides it among the atoms, and another division would give other shares.", "zero_of_the_shifts": "The blank only adds HfO₂ to HfO₂, which should shift nothing, yet its vacuum step lies 0.26 ± 0.05 V from that of the stack with no layer, for an unknown cause. So the zero of these shifts is unsure by about that much, and those from the blank were mostly more negative than the measured ones. This layer's mean shift is negative from the blank and positive from the stack with no layer, so the calculation doesn't show which way it moves a threshold.", "threshold_shift_of_all_cells_V": {"mean": -0.252, "standard_error": 0.076, "cells": 128, "mean_from_the_stack_with_no_layer": 0.013}, "r2SCAN": {"vacuum_step_hafnia_less_silica_eV": -0.888, "slab_gap_eV": 4.151, "highest_filled_state_shares": {"O": 0.95, "Si": 0.0, "Hf": 0.04, "Lu": 0.0}, "lowest_empty_state_shares": {"O": 0.53, "Si": 0.02, "Hf": 0.24, "Lu": 0.2}, "threshold_shift_V": -0.539, "largest_force_left_eV_per_angstrom": 0.077, "dopants": {"Lu": {"effective_coordination_number": 5.26, "oxygen_bond_angstrom": 2.24, "share_of_its_oxygens_on_Si": 0.47, "share_of_its_oxygens_on_Hf": 0.66}}, "Si_O_Si_bridges": 41, "oxygens_on_one_Si": 14, "O_O_bonds": 0}, "structure_from_the_learned_potentials": {"cell_angstrom": [10.5, 10.5, 29.0], "elements": "O Si Si Si O O O Si O O O Si Si O Si O Si Si Si O Si O O Si O O O Si Si O O O O O Si O O Si O O Si O O O O Si O O Si O O O O Si O Si O O O Si Si O O Si O O O O O O O O O O O O O O O Hf O O O Hf O O O Hf O O Hf O Hf O O O O Hf O O O Hf O O Hf O O Hf Hf Hf O O O Hf O Hf O O O O O Hf Hf Hf Hf O O O Hf Hf O O Hf O O O Hf Hf Hf O Hf O O O Lu Lu O O O Lu O Lu O O O Lu Lu Lu O O O O O Lu", "tags": "00111100000110111001000110100110001110100111110011010100111110001101111012212111111212121221211121122221122121122121221212122111122212221121222111111111111111111111", "positions_angstrom": [[3.377, 3.662, 5.892], [4.443, 4.417, 6.876], [7.209, 6.606, 9.026], [4.827, 0.606, 12.663], [6.441, 5.165, 12.968], [4.317, 8.443, 10.376], [4.053, 10.207, 8.34], [3.452, 9.07, 7.338], [10.32, 10.194, 5.705], [0.429, 7.787, 6.988], [9.6, 4.135, 7.203], [0.951, 3.782, 13.467], [4.821, 9.882, 9.794], [0.727, 4.237, 5.248], [7.697, 2.118, 12.69], [4.614, 0.436, 11.028], [0.536, 8.077, 11.333], [1.226, 7.245, 8.337], [0.24, 4.218, 8.322], [10.046, 7.145, 12.15], [5.361, 7.169, 6.82], [0.87, 9.965, 8.16], [9.397, 2.346, 5.214], [9.172, 10.15, 12.213], [0.772, 1.331, 9.971], [4.699, 8.564, 6.433], [7.324, 3.22, 11.55], [9.644, 3.925, 5.616], [10.428, 0.563, 8.835], [2.128, 7.945, 11.807], [8.373, 5.316, 15.828], [4.219, 6.012, 6.753], [7.773, 5.666, 7.848], [6.551, 6.678, 5.828], [0.998, 2.813, 10.583], [4.893, 4.172, 11.057], [10.381, 3.725, 9.799], [0.819, 9.331, 6.66], [2.278, 4.653, 13.426], [2.749, 7.837, 8.175], [1.814, 3.294, 6.094], [9.034, 10.379, 9.329], [3.799, 1.635, 13.329], [8.902, 1.244, 12.032], [6.942, 5.672, 10.333], [3.488, 7.266, 11.114], [6.019, 4.172, 6.483], [0.948, 5.666, 8.433], [7.873, 9.38, 9.847], [6.403, 9.879, 9.413], [9.992, 1.498, 7.582], [6.581, 1.393, 17.906], [1.41, 1.772, 5.684], [3.694, 4.387, 9.934], [2.364, 9.515, 6.209], [7.235, 5.285, 6.338], [5.806, 8.76, 16.43], [2.485, 3.406, 10.336], [0.628, 7.803, 9.741], [0.401, 6.613, 16.395], [6.45, 4.598, 11.467], [4.112, 3.984, 8.4], [5.928, 7.349, 8.348], [10.37, 1.303, 6.0], [8.174, 7.85, 9.384], [1.981, 6.813, 16.243], [1.483, 3.366, 7.692], [7.942, 9.38, 11.466], [4.871, 9.646, 13.435], [10.161, 7.496, 15.263], [3.276, 5.966, 10.144], [8.346, 4.826, 5.222], [1.741, 1.302, 20.008], [3.374, 5.358, 21.968], [10.373, 0.107, 21.965], [7.427, 9.591, 18.64], [6.873, 7.885, 21.778], [3.502, 3.573, 15.828], [2.254, 3.856, 18.589], [3.361, 7.809, 19.505], [4.931, 0.728, 15.869], [3.243, 9.166, 17.821], [4.954, 3.439, 18.701], [10.374, 3.884, 23.354], [3.532, 1.231, 17.996], [8.622, 2.59, 23.725], [8.986, 2.875, 17.289], [1.624, 1.221, 22.248], [1.98, 9.778, 14.533], [5.123, 7.843, 23.733], [3.374, 3.883, 23.35], [8.438, 1.412, 19.967], [5.125, 1.22, 22.248], [10.218, 6.967, 17.856], [1.598, 6.656, 20.077], [5.853, 4.84, 16.627], [3.372, 2.632, 21.764], [5.126, 10.171, 17.746], [5.082, 1.443, 20.21], [1.627, 5.03, 23.784], [3.374, 0.105, 21.962], [8.624, 6.476, 22.265], [1.623, 2.59, 23.718], [0.81, 2.703, 14.734], [2.567, 4.917, 16.997], [8.624, 10.287, 23.782], [10.374, 5.36, 21.972], [6.888, 8.038, 19.672], [10.373, 9.14, 23.36], [1.774, 0.027, 18.414], [10.21, 9.781, 18.598], [5.124, 2.589, 23.72], [10.366, 2.635, 21.766], [9.416, 3.502, 15.443], [5.124, 5.029, 23.783], [0.067, 7.945, 19.677], [10.365, 7.887, 21.779], [8.621, 7.844, 23.74], [10.096, 4.665, 13.76], [6.872, 2.633, 21.765], [5.068, 9.023, 19.514], [8.623, 1.223, 22.25], [6.774, 2.451, 19.69], [5.126, 6.472, 22.261], [6.875, 3.882, 23.353], [5.24, 6.612, 20.155], [6.969, 6.758, 17.993], [1.782, 9.076, 19.855], [6.295, 6.812, 15.934], [3.374, 9.138, 23.357], [6.876, 5.358, 21.97], [1.625, 10.285, 23.778], [8.683, 0.571, 18.045], [5.123, 10.285, 23.779], [1.621, 7.844, 23.732], [8.626, 5.031, 23.786], [5.568, 5.318, 18.603], [3.286, 2.503, 19.62], [6.874, 9.138, 23.359], [1.006, 0.59, 16.655], [1.624, 6.473, 22.262], [6.875, 0.105, 21.965], [3.371, 7.883, 21.776], [8.692, 7.008, 20.069], [8.794, 5.18, 17.984], [6.877, 9.86, 14.773], [9.014, 9.817, 13.769], [6.425, 1.082, 12.983], [8.098, 2.639, 14.18], [4.315, 5.006, 13.64], [0.098, 9.641, 11.619], [2.67, 1.254, 15.155], [8.492, 10.46, 16.168], [7.298, 7.709, 14.507], [4.515, 6.594, 15.05], [5.304, 2.701, 16.65], [10.45, 9.696, 15.347], [3.393, 8.244, 14.066], [0.728, 2.863, 12.148], [0.38, 4.939, 16.548], [3.75, 6.188, 18.128], [4.166, 6.81, 12.494], [7.312, 4.358, 19.277], [8.908, 6.478, 13.757]]}, "structure_after_r2SCAN": {"cell_angstrom": [10.5, 10.5, 29.0], "elements": "O Si Si Si O O O Si O O O Si Si O Si O Si Si Si O Si O O Si O O O Si Si O O O O O Si O O Si O O Si O O O O Si O O Si O O O O Si O Si O O O Si Si O O Si O O O O O O O O O O O O O O O Hf O O O Hf O O O Hf O O Hf O Hf O O O O Hf O O O Hf O O Hf O O Hf Hf Hf O O O Hf O Hf O O O O O Hf Hf Hf Hf O O O Hf Hf O O Hf O O O Hf Hf Hf O Hf O O O Lu Lu O O O Lu O Lu O O O Lu Lu Lu O O O O O Lu", "tags": "00111100000110111001000110100110001110100111110011010100111110001101111012212111111212121221211121122221122121122121221212122111122212221121222111111111111111111111", "positions_angstrom": [[3.377, 3.662, 5.892], [4.443, 4.417, 6.876], [7.219, 6.622, 9.012], [4.844, 0.594, 12.614], [6.511, 5.162, 12.938], [4.361, 8.438, 10.364], [4.053, 10.207, 8.34], [3.452, 9.07, 7.338], [10.32, 10.194, 5.705], [0.429, 7.787, 6.988], [9.6, 4.135, 7.203], [1.015, 3.776, 13.373], [4.832, 9.882, 9.777], [0.727, 4.237, 5.248], [7.721, 2.118, 12.615], [4.615, 0.452, 10.984], [0.573, 8.106, 11.286], [1.226, 7.245, 8.337], [0.24, 4.218, 8.322], [10.076, 7.161, 12.067], [5.361, 7.169, 6.82], [0.87, 9.965, 8.16], [9.397, 2.346, 5.214], [9.201, 10.18, 12.127], [0.811, 1.324, 9.936], [4.699, 8.564, 6.433], [7.339, 3.221, 11.477], [9.644, 3.925, 5.616], [10.428, 0.563, 8.835], [2.152, 7.96, 11.756], [8.519, 5.351, 15.693], [4.219, 6.012, 6.753], [7.773, 5.666, 7.848], [6.551, 6.678, 5.828], [1.032, 2.798, 10.549], [4.914, 4.197, 11.052], [10.395, 3.715, 9.8], [0.819, 9.331, 6.66], [2.312, 4.685, 13.302], [2.749, 7.837, 8.175], [1.814, 3.294, 6.094], [9.033, 10.392, 9.316], [3.846, 1.657, 13.276], [8.927, 1.271, 11.93], [6.968, 5.696, 10.323], [3.52, 7.275, 11.105], [6.019, 4.172, 6.483], [0.948, 5.666, 8.433], [7.874, 9.386, 9.816], [6.41, 9.886, 9.382], [9.992, 1.498, 7.582], [6.748, 1.398, 17.722], [1.41, 1.772, 5.684], [3.706, 4.403, 9.929], [2.364, 9.515, 6.209], [7.235, 5.285, 6.338], [5.907, 8.734, 16.312], [2.508, 3.414, 10.317], [0.612, 7.826, 9.704], [0.537, 6.656, 16.153], [6.484, 4.605, 11.431], [4.112, 3.984, 8.4], [5.928, 7.349, 8.348], [10.37, 1.303, 6.0], [8.189, 7.864, 9.346], [2.112, 6.93, 15.938], [1.483, 3.366, 7.692], [7.961, 9.382, 11.431], [4.879, 9.634, 13.366], [10.241, 7.506, 15.038], [3.299, 5.98, 10.123], [8.346, 4.826, 5.222], [1.894, 1.324, 19.789], [3.522, 5.361, 21.743], [10.521, 0.11, 21.74], [7.62, 9.605, 18.521], [7.021, 7.888, 21.553], [3.682, 3.62, 15.581], [2.458, 3.891, 18.293], [3.512, 7.812, 19.289], [5.167, 0.705, 15.688], [3.38, 9.2, 17.627], [5.119, 3.436, 18.516], [10.522, 3.887, 23.129], [3.639, 1.279, 17.708], [8.77, 2.593, 23.5], [9.118, 2.931, 17.176], [1.772, 1.224, 22.022], [2.055, 9.827, 14.471], [5.271, 7.846, 23.508], [3.522, 3.886, 23.125], [8.591, 1.432, 19.788], [5.273, 1.223, 22.023], [10.401, 7.03, 17.622], [1.754, 6.649, 19.846], [6.027, 4.814, 16.453], [3.52, 2.634, 21.539], [5.261, 10.195, 17.58], [5.212, 1.429, 19.964], [1.776, 5.033, 23.559], [3.522, 0.108, 21.737], [8.772, 6.479, 22.04], [1.771, 2.593, 23.493], [0.904, 2.736, 14.667], [2.737, 4.989, 16.72], [8.772, 10.29, 23.556], [10.522, 5.363, 21.747], [7.037, 8.038, 19.463], [10.521, 9.143, 23.135], [1.889, 0.027, 18.245], [10.36, 9.774, 18.466], [5.272, 2.592, 23.495], [10.514, 2.638, 21.542], [9.488, 3.525, 15.332], [5.272, 5.032, 23.558], [0.225, 7.945, 19.475], [10.513, 7.89, 21.554], [8.769, 7.847, 23.515], [10.14, 4.634, 13.602], [7.02, 2.636, 21.54], [5.223, 9.011, 19.305], [8.771, 1.226, 22.025], [6.923, 2.464, 19.482], [5.274, 6.475, 22.036], [7.023, 3.885, 23.128], [5.365, 6.605, 19.943], [7.11, 6.756, 17.804], [1.938, 9.074, 19.667], [6.397, 6.807, 15.773], [3.522, 9.141, 23.132], [7.024, 5.361, 21.745], [1.773, 10.288, 23.554], [8.867, 0.591, 17.886], [5.271, 10.288, 23.554], [1.769, 7.847, 23.507], [8.774, 5.034, 23.56], [5.708, 5.313, 18.409], [3.428, 2.525, 19.378], [7.022, 9.141, 23.134], [1.009, 0.639, 16.549], [1.772, 6.476, 22.037], [7.023, 0.108, 21.74], [3.52, 7.886, 21.551], [8.853, 6.946, 19.826], [8.931, 5.267, 17.878], [6.918, 9.867, 14.646], [9.056, 9.88, 13.682], [6.453, 1.078, 12.894], [8.114, 2.646, 14.107], [4.364, 4.928, 13.582], [0.132, 9.666, 11.558], [2.725, 1.292, 15.109], [8.57, 10.442, 16.056], [7.348, 7.721, 14.335], [4.582, 6.518, 15.003], [5.485, 2.695, 16.445], [10.508, 9.701, 15.207], [3.401, 8.198, 14.099], [0.798, 2.784, 12.116], [0.576, 4.997, 16.314], [3.906, 6.226, 17.885], [4.178, 6.804, 12.486], [7.44, 4.381, 19.106], [8.914, 6.434, 13.606]]}, "run_times": ["melt and quench of 2 cells with the learned potential PET-MAD, 64 runs (164 atoms): 2,737 to 4,659 s each on 4 vCPUs (AMD EPYC, Intel Xeon).", "r²SCAN relaxation, 128 runs (164 atoms): 130 to 1,307 s each on 16 vCPUs (AMD EPYC, Intel Xeon).", "HSE06 single point, 4 runs (164 atoms): 473 to 563 s each on 16 vCPUs (AMD EPYC)."]}